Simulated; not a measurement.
{"title": "First ligand exchange, on hydroxylated monoclinic HfO₂(-111), with 2.3 terminal OH and 2.3 bridging OH per nm²: MoCl₅ binds at O–H and loses Cl as HCl", "sort": "first ligand exchange", "process": "Steps of this sort occur in a precursor's half-cycle of atomic layer deposition. These molecules and this surface are one of many combinations that were calculated for comparison, and need not be a working process.", "equation": "O–H* + MoCl₅ → O–MoCl₄* + HCl", "notation": "A star marks what is bound to the surface.", "surface": "hydroxylated monoclinic HfO₂(-111), with 2.3 terminal OH and 2.3 bridging OH per nm²", "molecules": ["MoCl₅, molybdenum pentachloride", "HCl, hydrogen chloride"], "series": [{"series": "on several surfaces: MoCl₅ binds at X–H and loses Cl as HCl", "what_changes": "the surface", "here": "hydroxylated monoclinic HfO₂(-111), with 2.3 terminal OH and 2.3 bridging OH per nm²"}, {"series": "on hydroxylated monoclinic HfO₂(-111), with 2.3 terminal OH and 2.3 bridging OH per nm²: MCl₅ binds at O–H and loses Cl as HCl", "what_changes": "the central atom M", "here": "Mo"}, {"series": "on hydroxylated monoclinic HfO₂(-111), with 2.3 terminal OH and 2.3 bridging OH per nm²: a precursor of Mo binds at O–H and loses Cl as HCl", "what_changes": "the rest of the precursor", "here": "MoCl₅"}], "method": {"slab": "The slab was cut from the bulk crystal, with 3 trilayers, of which the lowest is held. Water was split on it, at places that were sought with the learned potential PET-MAD and ranked in r²SCAN+rVV10. Its back has the same ending, which is held too. The cell has r²SCAN+rVV10's own lattice constants. A terminal OH can lean over to bridge two Hf at almost no change of energy, so an adsorbate can move it. On the like face of ZrO₂ every OH is bridging. For this record DFT relaxed all but the 45 held atoms of the slab's 126 (Hf₃₆H₁₂O₇₈), in a periodic cell of 11.87 by 12.09 Å at 114° (1.31 nm²) that is 27.5 Å high.", "dft": "Plane-wave PAW DFT in our DFT code, with a cutoff of 540 eV (around which the plane waves fade out), the Γ point alone, Gaussian smearing of 0.01 eV and a dipole correction. Each gas is one molecule in a box, at the same cutoff. Structures were converged on r²SCAN+rVV10's own forces, to 0.03 eV/Å unless a doubt says otherwise, by our optimiser, in which a learned potential only chooses the next point. Each energy is then a single point with a search for lower electronic states, magnetic ones included. The values in HSE06-D3(BJ), rev-vdW-DF2 and RPBE are such single points on r²SCAN+rVV10's structures, and not those methods' own minima or saddles. RPBE has no dispersion term, so can put a state that dispersion binds, as it does a large adsorbed molecule, far too high.", "search": "Paths were searched with the potential PET-MAD (PET-MAD-S 1.6, learned from r²SCAN without spin), with D3(BJ) added. From 26 choices of reacting atoms it relaxed 224 poses with the bonds half made, tried to climb from 38 of them to saddles, and drove the bonds from 20 other starts, and found 22 paths, repeats included. The choices were of these sorts: at an OH bonded to one Hf, with that group's own hydrogen; at an OH bonded to two Hf, with that group's own hydrogen; at an OH bonded to two Hf, with the proton of a neighbour, an OH bonded to one Hf; at an OH bonded to one Hf, with the proton of a neighbour, an OH bonded to two Hf; at an O atom bonded to three Hf, with the proton of a neighbour, an OH bonded to two Hf; at an O atom bonded to three Hf, with the proton of a neighbour, an OH bonded to one Hf; at an OH bonded to one Hf, with that group's own hydrogen, from a start that also touches an O atom bonded to three Hf; at an OH bonded to two Hf, with that group's own hydrogen, from a start that also touches an OH bonded to one Hf; and 2 more. A second learned potential made 184 further searches for saddles and relaxed 200 poses of the adsorbed gas. 5 of the lowest paths were then tried in DFT. The record gives one that runs downhill from the gas if there is one, and otherwise the lowest, preferring those without side reactions. Each saddle has a negative curvature in DFT, and was followed down on both sides. A lower path, or another reaction altogether, may exist. Any barrier between the gas and the path's start wasn't searched for in DFT.", "zero_point_terms": "They are harmonic, from the vibrations of 14 atoms at and around the reacting bonds, with all the others held. Each is for r²SCAN+rVV10's own states, and needn't suit a method whose value is between others."}, "known_errors": ["This sort of step missed our check against measurements. Against 4 measured apparent activation energies, of silanes with silica's OH and of water with Al–CH₃, with zero-point terms added, r²SCAN+rVV10 was off by 0.27 eV on average (31% of their mean size), and too low in 2. On the same structures the error was 0.26 eV (30%) in HSE06-D3(BJ), 0.28 eV (33%) in rev-vdW-DF2, 0.48 eV (56%) in RPBE. Of 5 differences over 0.3 eV between those cases, r²SCAN+rVV10 had the right sign in 3, and was off by 0.45 eV (55%) on average. One reference was measured in supercritical CO₂, and one is our slope through two measured rates. No barrier of a metal precursor, or on a nitride, was checked. As a rough test of energies, one molecule's ligand exchanges in r²SCAN+rVV10 released this share of a whole cycle's measured heat, which includes the film's condensation: 72% for Al₂O₃.", "In 97 random steps of this kind, searched with one potential, a second search with twice the tries found a path more than 0.1 eV lower, or one with no barrier, in 16, where barriers averaged 0.9 eV. Three slower ones hadn't ended, and neither search can find a mechanism that wasn't among its routes.", "On our structures, mostly of non-metals, VASP's single points repeated 133 of r²SCAN+rVV10's barriers to 0.008 eV on average (1% of their mean size), and 159 reaction energies to 0.012 eV (1%). A finer k-mesh moved such values by under 0.01 eV on average (under 1%), and by 0.17 eV at most.", "Energies are electronic ones, extrapolated to no smearing, with no zero-point, thermal or entropy terms and no spin–orbit coupling. They hold for this slab and coverage, and the slab's size wasn't varied for this case."], "doubts": ["Some of these results are doubtful; see the notes after them."], "reacting_bonds": {"site_and_mechanism": "at an O atom bonded to three Hf, with the proton of a neighbour, an OH bonded to one Hf", "bonds_to_form": ["H124–Cl128", "Mo127–O109"], "bonds_to_break": ["O121–H124"], "bonds_free_to_break_or_stay": ["Mo127–Cl128"]}, "outcome": "One saddle was found on the path.", "values": [{"quantity": "barrier"}, {"quantity": "saddle's energy from the gas"}, {"quantity": "reverse barrier"}, {"quantity": "adsorption energy", "definition": "The energy of the adsorbed complex less that of the reactants apart. It's negative where the gas binds. The value includes a change of the surface's own, in which O115–H118 parted. Only places near the reacting sites were searched.", "eV": {"r²SCAN+rVV10": -3.06, "HSE06-D3(BJ)": -3.28, "rev-vdW-DF2": -2.58, "RPBE": -0.89}, "agreement": "The slab's 3 methods with dispersion agree on the sign, and span 0.70 eV, or 23% of r²SCAN+rVV10's value. RPBE, without dispersion, has the same sign as r²SCAN+rVV10.", "zero_point_term_to_add_eV": {"r²SCAN+rVV10": 0.04}}, {"quantity": "reaction energy", "definition": "The energy of the products apart less that of the reactants apart. It's negative where the step releases energy. The surface after was relaxed from this path's end, and may not be in its lowest form.", "eV": {"r²SCAN+rVV10": -2.28, "HSE06-D3(BJ)": -2.54, "rev-vdW-DF2": -1.88, "RPBE": -0.69}, "agreement": "The slab's 3 methods with dispersion agree on the sign, and span 0.66 eV, or 29% of r²SCAN+rVV10's value. RPBE, without dispersion, has the same sign as r²SCAN+rVV10.", "zero_point_term_to_add_eV": {"r²SCAN+rVV10": -0.12}}, {"quantity": "reaction energy to the lowest product found", "definition": "The same equation's energy, to the lowest product found, which DFT relaxed from a like state that this or another case had reached on the same face. This case's series take this value.", "eV": {"r²SCAN+rVV10": -2.9, "HSE06-D3(BJ)": -3.16, "rev-vdW-DF2": -2.37, "RPBE": -0.94}, "agreement": "The slab's 3 methods with dispersion agree on the sign, and span 0.79 eV, or 27% of r²SCAN+rVV10's value. RPBE, without dispersion, has the same sign as r²SCAN+rVV10."}, {"quantity": "reaction energy before anything leaves", "definition": "The energy of the path's end less that of the reactants apart.", "eV": {"r²SCAN+rVV10": -2.92, "HSE06-D3(BJ)": -3.17, "rev-vdW-DF2": -2.43, "RPBE": -0.66}, "agreement": "The slab's 3 methods with dispersion agree on the sign, and span 0.74 eV, or 25% of r²SCAN+rVV10's value. RPBE, without dispersion, has the same sign as r²SCAN+rVV10.", "zero_point_term_to_add_eV": {"r²SCAN+rVV10": -0.08}}, {"quantity": "desorption energy of what leaves", "definition": "The energy of the products apart less that of the path's end. It includes the surface's relaxation afterwards, and no barrier to it was searched for.", "eV": {"r²SCAN+rVV10": 0.64, "HSE06-D3(BJ)": 0.63, "rev-vdW-DF2": 0.55, "RPBE": -0.03}, "agreement": "The slab's 3 methods with dispersion agree on the sign, and span 0.09 eV, or 14% of r²SCAN+rVV10's value.", "zero_point_term_to_add_eV": {"r²SCAN+rVV10": -0.04}}], "notes": ["HSE06-D3(BJ)'s values are less sure, since the program warned of the adsorbed complex (dispersion reference change)."], "states": {"about": "All of these are r²SCAN+rVV10's, unless a key names another method. An atom's number is its place in the cell, and a bonded neighbour is any atom within about 1.3 times the sum of the covalent radii, which at a saddle can be a mere contact. Energies count from the surface before the step, with any arriving gas far away. An imaginary wavenumber is from DFT's curvature along a direction that the optimiser's model gave, so its size is a lower limit. Stiff vibrations are the harmonic ones above 1300 cm⁻¹, of the atoms around the reacting bonds alone. Atoms' moments are Hirshfeld's. A slab's gap and edges are those of the whole thin slab at its k-points, surface states and underside included, so they aren't the material's own. Where a molecule has no bound empty level, its LUMO is a state of its box. The dipole is the whole cell's, and is positive where its positive end is on top.", "in_order": [{"state": "the surface before the step", "is": "a minimum", "lengths_Å": {"O121–H124": 0.96}, "stiff_vibrations_per_cm": [3172, 3840], "bonded_neighbours_Å": {"O121": "H124 0.96, Hf97 2.03", "H124": "O121 0.96"}, "bader_charges_e": {"O109": -1.38, "O121": -1.25, "H124": 0.57}, "gap_eV": {"r²SCAN+rVV10": 4.86, "HSE06-D3(BJ)": 5.98}, "band_edges_from_the_vacuum_eV": {"r²SCAN+rVV10": {"highest_filled": -7.01, "lowest_empty": -2.15}, "HSE06-D3(BJ)": {"highest_filled": -7.74, "lowest_empty": -1.76}}, "dipole_e_Å": 0.01}, {"state": "the arriving gas", "is": "a molecule of MoCl₅", "lengths_Å": {"Mo127–Cl128": 2.24}, "bonded_neighbours_Å": {"Mo127": "Cl132 2.22, Cl131 2.23, Cl128 2.24, Cl130 2.31, Cl129 2.31", "Cl128": "Mo127 2.24"}, "bader_charges_e": {"Mo127": 2.08, "Cl128": -0.39}, "moments_muB": {"molecule": 1.0, "Mo127": 0.79}, "homo_lumo_gap_eV": {"r²SCAN+rVV10": 0.49, "HSE06-D3(BJ)": 1.65}}, {"state": "the adsorbed complex", "is": "a minimum off the path, the lowest that was found with the gas whole and none of the step's bonds parted, which may lie at another site", "energy_eV": -3.06, "lengths_Å": {"Mo127–Cl128": 2.38, "Mo127–O115": 1.8, "Cl129–Hf108": 2.59}, "stiff_vibrations_per_cm": [1606, 3385, 3802], "bonded_neighbours_Å": {"Hf108": "O82 2.06, O95 2.09, O87 2.11, O110 2.11, O113 2.19, O115 2.36, Cl129 2.59", "O115": "Mo127 1.80, Hf92 2.22, Hf108 2.36", "Mo127": "O115 1.80, Cl131 2.28, Cl130 2.30, Cl128 2.38, Cl132 2.46, Cl129 2.57", "Cl128": "Mo127 2.38", "Cl129": "Mo127 2.57, Hf108 2.59"}, "bader_charges_e": {"Hf108": 2.71, "O115": -1.07, "Mo127": 2.25, "Cl128": -0.57, "Cl129": -0.62, "sum over the atoms from the gas": -0.46}, "moments_muB": {"cell": 1.0, "Mo127": 0.83}, "gap_eV": {"r²SCAN+rVV10": 1.22, "HSE06-D3(BJ)": 2.44}, "dipole_e_Å": -0.45, "other_bonds_since_the_reactants": "Hf102–Cl132, Hf108–Cl129, O115–Mo127 and H118–O121 formed, and O115–H118 parted"}, {"state": "the path's start", "is": "a minimum", "energy_eV": -2.2, "lengths_Å": {"H124–Cl128": 2.16, "Mo127–O109": 2.09, "O121–H124": 0.97, "Mo127–Cl128": 2.44}}, {"state": "the saddle", "is": "a saddle", "energy_eV": -1.73, "lengths_Å": {"H124–Cl128": 1.48, "Mo127–O109": 2.19, "O121–H124": 1.25, "Mo127–Cl128": 2.92}, "angles_deg": {"O121–H124–Cl128": 149, "Mo127–Cl128–H124": 53, "Cl128–Mo127–O109": 130}, "imaginary_wavenumber_per_cm": 686, "stiff_vibrations_per_cm": [1317, 3431], "bonded_neighbours_Å": {"O121": "H124 1.25, Mo127 1.88, Hf97 2.13", "H124": "O121 1.25, Cl128 1.48", "Mo127": "O121 1.88, O109 2.19, Cl132 2.29, Cl130 2.36, Cl131 2.41, Cl129 2.44, Cl128 2.92", "Cl128": "H124 1.48, Mo127 2.92"}, "bader_charges_e": {"O109": -1.3, "O121": -1.1, "H124": 0.52, "Mo127": 2.24, "Cl128": -0.53}, "moments_muB": {"cell": 1.0, "Mo127": 0.82}, "gap_eV": {"r²SCAN+rVV10": 0.87, "HSE06-D3(BJ)": 2.08}, "dipole_e_Å": -0.65}, {"state": "the path's end", "is": "a minimum", "energy_eV": -2.92, "lengths_Å": {"H124–Cl128": 1.34, "Mo127–O109": 2.23, "O121–H124": 1.57, "Mo127–Cl128": 4.36}, "stiff_vibrations_per_cm": [2119, 3414], "bonded_neighbours_Å": {"O121": "Mo127 1.77, Hf97 2.25", "H124": "Cl128 1.34", "Mo127": "O121 1.77, O109 2.23, Cl132 2.27, Cl131 2.36, Cl130 2.37, Cl129 2.42", "Cl128": "H124 1.34, Hf101 2.85"}, "bader_charges_e": {"O109": -1.35, "O121": -1.0, "H124": 0.44, "Mo127": 2.27, "Cl128": -0.44}, "moments_muB": {"cell": 1.0, "Mo127": 0.8}, "gap_eV": {"r²SCAN+rVV10": 1.14, "HSE06-D3(BJ)": 2.4}, "dipole_e_Å": -0.43}, {"state": "the surface after the step", "is": "a minimum", "lengths_Å": {"Mo127–O109": 2.27}, "stiff_vibrations_per_cm": [3362], "bonded_neighbours_Å": {"O121": "Mo127 1.73, Hf97 2.23", "Mo127": "O121 1.73, O109 2.27, Cl132 2.28, Cl130 2.38, Cl131 2.40, Cl129 2.43"}, "bader_charges_e": {"O109": -1.35, "O121": -0.93, "Mo127": 2.26}, "moments_muB": {"cell": 1.0, "Mo127": 0.81}, "gap_eV": {"r²SCAN+rVV10": 1.36, "HSE06-D3(BJ)": 2.63}, "band_edges_from_the_vacuum_eV": {"r²SCAN+rVV10": {"highest_filled": -6.47, "lowest_empty": -5.11}, "HSE06-D3(BJ)": {"highest_filled": -7.36, "lowest_empty": -4.73}}, "dipole_e_Å": -0.5}, {"state": "the leaving gas", "is": "a molecule of HCl", "lengths_Å": {"H124–Cl128": 1.28}, "stiff_vibrations_per_cm": [2970], "bonded_neighbours_Å": {"H124": "Cl128 1.28", "Cl128": "H124 1.28"}, "bader_charges_e": {"H124": 0.29, "Cl128": -0.29}, "homo_lumo_gap_eV": {"r²SCAN+rVV10": 7.77, "HSE06-D3(BJ)": 8.29}}]}, "structures": {"about": "Positions in Å of the reacting groups and the atoms that hold them, with the vacuum along +z. The slab is periodic in its plane, so two bonded atoms may be printed a cell apart. The minima and saddles are r²SCAN+rVV10's."}, "notes_on_the_results": {"doubts": ["Off the path, the search met a minimum at -3.17 eV in r²SCAN+rVV10, in which bonds have already changed (Mo127–Cl130 parted). So there may be an easier way, and no value counts from it.", "The path's start lies 0.86 eV above the adsorbed complex. No path up to it was converged, so a higher saddle may lie there. Or a much easier way may start from that complex.", "By the adsorbed complex, O115–H118 parted too. The equation doesn't show that, and the energies include it.", "In the lowest product the gas's fragment has pulled O121 away from the atoms that held it. The equation doesn't show that, and the energies include it."]}, "run_times": ["search for the step's paths with the learned potential PET-MAD and D3(BJ) (132 atoms): 12,365 s on 16 vCPUs (AMD EPYC).", "first guesses at the step's saddles with the learned potential PET-MAD and D3(BJ) (132 atoms): 699 s on 16 vCPUs (AMD EPYC).", "searches for saddles and their ends with a learned potential, and not DFT, 3 runs (132 atoms): 41 to 460 s each on one shared H100.", "turning groups about their bonds, with no energies: 2 s on 4 vCPUs (Intel Xeon).", "relaxations with a learned potential, and not DFT, 2 runs (130 to 132 atoms): 36 to 45 s each on one shared H100.", "checks of the proposed structures with the learned potential PET-MAD and D3(BJ), 2 runs (132 atoms): 67 to 718 s each on 8 vCPUs (AMD EPYC).", "r²SCAN+rVV10 relaxation in our DFT code, with the learned potential PET-MAD choosing the steps, 11 runs (126 to 132 atoms): 44 to 1,089 s each on 16 vCPUs (AMD EPYC, Intel Xeon).", "r²SCAN+rVV10 single point in our DFT code, with a search for lower electronic states, 14 runs (126 to 132 atoms): 99 to 484 s each on 16 vCPUs (AMD EPYC, Intel Xeon).", "r²SCAN+rVV10 relaxation of a molecule in our DFT code, with the learned potential PET-MAD choosing the steps, 2 runs (2 to 6 atoms): 11 to 64 s each on 8 vCPUs (AMD EPYC).", "r²SCAN+rVV10 single point of a molecule in our DFT code, with a search for lower electronic states, 2 runs (2 to 6 atoms): 14 to 55 s each on 8 vCPUs (AMD EPYC).", "r²SCAN+rVV10 search for saddles and their ends in our DFT code, with the learned potential PET-MAD choosing the steps, 3 runs (132 atoms): 1,086 to 28,649 s each on 16 vCPUs (AMD EPYC).", "search for the lowest product with the learned potential PET-MAD and D3(BJ) (132 atoms): 619 s on 16 vCPUs (AMD EPYC).", "relaxations with the learned potential PET-MAD and D3(BJ) (130 atoms): 70 s on 16 vCPUs (AMD EPYC).", "rev-vdW-DF2 single point in our DFT code, with a search for lower electronic states, 2 runs (126 to 130 atoms): 54 to 121 s each on 16 vCPUs (AMD EPYC).", "RPBE single point in our DFT code, with a search for lower electronic states, 2 runs (126 to 130 atoms): 48 to 185 s each on 16 vCPUs (AMD EPYC, Intel Xeon).", "HSE06-D3(BJ) single point in our DFT code, with a search for lower electronic states (130 atoms): 24 s on one H100.", "ωB97M-V single point in our DFT code, with a search for lower electronic states (130 atoms): 63 s on one H100.", "rev-vdW-DF2 single point of a molecule in our DFT code, with a search for lower electronic states, 2 runs (2 to 6 atoms): 15 to 36 s each on 8 vCPUs (AMD EPYC).", "RPBE single point of a molecule in our DFT code, with a search for lower electronic states, 2 runs (2 to 6 atoms): 7 to 20 s each on 8 vCPUs (AMD EPYC).", "HSE06-D3(BJ) single point of a molecule in our DFT code, with a search for lower electronic states (6 atoms): 11 s on one H200.", "HSE06-D3(BJ) single point of a molecule in our DFT code, with a search for lower electronic states (2 atoms): 13 s on 8 vCPUs (AMD EPYC).", "HSE06-D3(BJ) single point in our DFT code, with a search for lower electronic states (126 atoms): 24 s on one H200.", "rev-vdW-DF2 single points on 4 structures in our DFT code, with a search for lower electronic states (132 atoms): 376 s on 16 vCPUs (AMD EPYC).", "RPBE single points on 4 structures in our DFT code, with a search for lower electronic states (132 atoms): 690 s on 16 vCPUs (Intel Xeon).", "HSE06-D3(BJ) single points on 4 structures in our DFT code, with a search for lower electronic states (132 atoms): 3,086 s on 16 vCPUs (Intel Xeon).", "r²SCAN+rVV10 force constants by finite differences in our DFT code, 5 runs (126 to 132 atoms): 901 to 2,882 s each on 16 vCPUs (Intel Xeon).", "r²SCAN+rVV10 force constants by finite differences in our DFT code, 2 runs (2 to 6 atoms): 28 to 419 s each on 8 vCPUs (AMD EPYC)."]}